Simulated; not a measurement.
{"formula": "HfP2O7", "space_group": "P-1", "property": "effective masses", "method": {"name": "r²SCAN without spin–orbit coupling or phonons, as the bare bands' conductivity masses, averaged over each edge's carriers at 300 K", "program": "The DFT code and BoltzTraP2 26.3.1", "known_error": "We have no test on bands as narrow as its holes', whose masses depend strongly on the functional, and whose real carriers often hop as small polarons, while in our tests the electrons' masses of 12 semiconductors were 8% off HSE06's."}, "notes": ["A carrier's mass is the harmonic mean over directions.", "The distance to the next band is the least at one k-point, among the states within 0.1 eV of the edge.", "A density-of-states mass gives the effective density of states at 300 K, and can lie under the conductivity mass where a band isn't parabolic.", "Coordinates of k are in the reciprocal axes of the conventional cell.", "The remaining notes are on the crystal's structure and ground state.", "The gap in r²SCAN is typically 20 to 30% too narrow, by our tests."], "caution": "The crystal's structure or ground state is in some doubt; see the notes after the results.", "structure": {"cell": {"a": 5.045, "b": 7.144, "c": 8.434, "alpha": 91.81, "beta": 94.34, "gamma": 105.66}, "sites": [["Hf", "1a", 0, 0, 0], ["Hf", "1h", 0.5, 0.5, 0.5], ["P", "2i", 0.0013, 0.3663, 0.7399], ["P", "2i", 0.3718, 0.7477, 0.8115], ["O", "2i", 0.0833, 0.8064, 0.1585], ["O", "2i", 0.167, 0.3299, 0.6048], ["O", "2i", 0.1833, 0.8789, 0.8267], ["O", "2i", 0.2024, 0.5348, 0.8578], ["O", "2i", 0.2424, 0.5614, 0.3193], ["O", "2i", 0.3768, 0.1938, 0.0694], ["O", "2i", 0.4474, 0.7266, 0.6421]], "relaxed_in": "r²SCAN", "starting_structure": "a calculated one from the Materials Project"}, "values": {"electron_mass_mₑ": 1.9, "electron_masses_by_direction_mₑ": {"at 17° from [01−1]": 1.7, "at 25° from b": 1.9, "at 9° from the normal to the bc plane": 2.4}, "electron_density_of_states_mass_mₑ": 1.7, "effective_density_of_conduction_states_at_300_K_per_cm3": 5.7e+19, "conduction_bottom_at": "zone-boundary point k = (0.5, −0.5, 0)", "distance_to_the_next_conduction_band_eV": 0.08, "hole_mass_mₑ": 8.2, "hole_masses_by_direction_mₑ": {"at 9° from a": 5.1, "at 3° from c": 10, "at 8° from the normal to the ac plane": 14}, "hole_density_of_states_mass_mₑ": 13, "effective_density_of_valence_states_at_300_K_per_cm3": 1.1e+21, "valence_top_at": "near k = (0, 0.33, −0.12)", "distance_to_the_next_valence_band_eV": 0.0}, "ground_state": {"method": "r²SCAN", "program": "dft", "energy_above_hull_meV_per_atom": 17, "magnetic_order": "none"}, "notes_on_the_results": {"notes": ["The remaining notes are on the crystal's structure and ground state.", "The crystal lies 17 meV per atom above another structure of this formula, one from the Materials Project in space group P2_1/c."]}, "run_times": {"this_property": ["r²SCAN single point with band energies, 5 runs (20 atoms, 40 k-points): from 14 s (bands at 98 k-points) to 26 s (bands at 320 k-points) on 16 vCPUs (AMD EPYC), summing to 95 s.", "r²SCAN single point with band energies (20 atoms, 40 k-points, bands at 1 k-point): 15 s on 4 vCPUs (AMD EPYC).", "BoltzTraP2, band interpolation and Boltzmann transport (20 atoms, 11 bands, 475 irreducible k-points): 11 s on 4 vCPUs (AMD EPYC).", "Together these used 27 vCPU-minutes."]}}